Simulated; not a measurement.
{"formula": "VCrRh2", "space_group": "P4/mmm", "property": "orbital make-up of the electronic states", "method": {"name": "r²SCAN, with Löwdin's projections of the states", "program": "our DFT code", "known_error": "In our tests on 61 crystals, our DFT code and VASP agreed within 0.05 eV on a centre and 1 point on a share nine times in ten, but another choice of orbitals often changes a share by 10 to 60% of itself, and typically moves a centre by 0.1 eV, or by 0.3 for an early metal's d and 0.7 for a metal's p."}, "notes": ["Our DFT code projects the states on free atoms' orbitals, made orthogonal by Löwdin's method, and our own script averages over energy, so counts and shares are approximate.", "A shell's centre is the mean energy of the middle 80% of its filled states, over all its element's atoms, and its marks are the means around their 10% and 90% points. Its count includes its share of the bonds, so a formally empty shell has one too.", "Energies are from the Fermi level, and states are counted down to −12 eV, or −17 for V 3d and Cr 3d. A shell may have gaps between its marks, so its centre is a mean and needn't be a level. Weight in a distant band can pull a mark far out, and the centre too.", "Densities of states are of both spins, and are converged to about 5%, except beside narrow peaks and in dips. Those at the Fermi level are averaged over about 0.1 eV, so beside a steep edge they take in its tail.", "The rest of the states lies in shells that aren't named, such as most elements' outer s, or in no orbital, as between the atoms. Most metals' empty p shells aren't projected on, so their neighbours' counts and shares take in part of that weight.", "The remaining notes are on the crystal's structure and ground state.", "r²SCAN puts the magnetic metals Cr, Fe and Co too low in energy beside many of their compounds, so one that has been made can seem unstable, most of all where that element is among its competing phases.", "r²SCAN can give a metal moments that are too large, or that the real one lacks, and can choose the wrong order."], "values": {"filled_shells": {"V 3d": {"electrons_per_atom": 3.8, "centre_eV": -2.19, "lower_mark_eV": -4.7, "upper_mark_eV": -0.3}, "Cr 3d": {"electrons_per_atom": 4.9, "centre_eV": -2.23, "lower_mark_eV": -4.7, "upper_mark_eV": -0.6}, "Rh 4d": {"electrons_per_atom": 8.3, "centre_eV": -3.25, "lower_mark_eV": -5.0, "upper_mark_eV": -1.2}}, "states_at_the_fermi_level_per_eV_per_atom": 0.67, "mean_states_per_eV_per_atom_in_ranges_from_the_fermi_level": {"−1.5 to 0 eV": 1.08, "−0.3 to 0 eV": 0.74, "0 to 0.3 eV": 0.85, "0 to 1.5 eV": 1.23}, "shares_at_the_fermi_level_percent": {"V 3d": 44, "Rh 4d": 24, "Cr 3d": 23, "the rest": 9}, "states_at_the_fermi_level_per_eV_per_atom_of_its_element": {"V 3d": 1.17, "Cr 3d": 0.61, "Rh 4d": 0.32}}, "structure": {"cell": {"a": 3.875, "c": 3.584}, "sites": [["V", "1a", 0, 0, 0], ["Cr", "1c", 0.5, 0.5, 0], ["Rh", "2e", 0, 0.5, 0.5]], "relaxed_in": "r²SCAN", "starting_structure": "a calculated one from the Alexandria database"}, "ground_state": {"method": "r²SCAN", "program": "our DFT code", "energy_above_hull_meV_per_atom": 47, "magnetic_order": "antiferromagnetic"}, "notes_on_the_results": {"notes": ["Within 1.5 eV of the Fermi level the density of states, per eV and atom and averaged over about 0.1 eV, is highest (1.67) at +1.00 eV. Within 1.5 eV of the Fermi level it is lowest (0.67) at the Fermi level."]}, "run_times": {"this_property": ["Our DFT code, r²SCAN single point with density of states (8 atoms, 9×9×9 k-mesh, 17×17×17 k-mesh for the density of states, spin-polarised): 23 s on 16 vCPUs (AMD EPYC)."]}}